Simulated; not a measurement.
{"formula": "Tl3RhF7", "space_group": "P1", "property": "magnetic ground state among collinear orders", "method": {"name": "r²SCAN+rVV10", "program": "dft", "known_error": "On insulators without a U in our tests, it told rightly whether a magnet has a net moment or is an antiferromagnet in 124 of 135, missed measured ordered moments by 0.4 μB on average, and gave an order to 9 of 22 that really have none. Its competing phases and elements may have used any of our builds. Put on one zero, their energies agreed within 0.13 meV per atom in nine of ten, but about one magnetic run in fifty ended in another state."}, "notes": ["The moments are spins alone, and a site's is that within a sphere whose radius is about 0.4 of its atom's shortest bond. That holds only a third to three quarters of a 4d or 5d ion's spin.", "A label such as F5 counts that element's sites, in the structure's order.", "The values with spin–orbit coupling rest on a further run, with no atom moved and the spins started along c. All the others leave it out.", "Without a U, the gap in r²SCAN+rVV10 of a compound with moments on an open d shell can be several times too narrow.", "The magnetic orders were compared without spin–orbit coupling, which is strong on Rh, and can change which is lowest."], "caution": "Some of these results are doubtful; see the notes after them.", "values": {"magnetic_order": "antiferromagnetic", "kind_of_order_is_decided_in_this_method": false, "net_moment_μB_per_formula_unit": 0.0, "site_moments_μB": {"Rh": [0.5, -0.5], "F5": [0.06, -0.06], "F1": [0.07, -0.07], "F2": [0.05, -0.05], "F4": [0.07, -0.07]}, "with_spin_orbit": {"sizes_of_spin_moments_μB": {"Rh": 0.49}}, "without_it_on_the_same_k_points": {"sizes_of_spin_moments_μB": {"Rh": 0.5}}, "list_of_orders_from_another_structure_or_filling": [{"order": "parallel spins", "energy_meV_per_magnetic_atom": 0}, {"order": "spins opposed in none of the Rh–Rh pairs at 5.83 Å and all at 6.36 Å", "energy_meV_per_magnetic_atom": 0.4}, {"order": "spins opposed in half of the Rh–Rh pairs at 5.83 Å and none at 6.36 Å", "energy_meV_per_magnetic_atom": 0.6}, {"order": "the ground state's order (spins opposed in half of the Rh–Rh pairs at 5.83 Å and all at 6.36 Å)", "energy_meV_per_magnetic_atom": 0.7}, {"order": "spins opposed in all of the Rh–Rh pairs at 5.83 Å and all at 6.36 Å", "energy_meV_per_magnetic_atom": 2.1}]}, "structure": {"cell": {"a": 5.276, "b": 6.33, "c": 6.358, "alpha": 106.94, "beta": 110.2, "gamma": 92.04}, "sites": [["Tl", "1a", 0, 0, 0], ["Tl", "1a", 0.2925, 0.7616, 0.4608], ["Tl", "1a", 0.5857, 0.5566, 0.0455], ["Rh", "1a", 0.7957, 0.2845, 0.5563], ["F", "1a", 0.0396, 0.3743, 0.4267], ["F", "1a", 0.0842, 0.3443, 0.8609], ["F", "1a", 0.3388, 0.8127, 0.8509], ["F", "1a", 0.5045, 0.2297, 0.261], ["F", "1a", 0.5533, 0.1902, 0.6886], ["F", "1a", 0.7238, 0.5918, 0.661], ["F", "1a", 0.8613, 0.9747, 0.4621]], "relaxed_in": "r²SCAN+rVV10", "starting_structure": "a calculated one from the Alexandria database"}, "ground_state": {"method": "r²SCAN+rVV10", "program": "dft", "energy_above_hull_meV_per_atom": 56}, "notes_on_the_results": {"notes": ["By their coarse meshes of k-points, the list's energies can be several meV off.", "The runs in the list of orders had another structure, spin state or filling of the orbitals than the ground state, so their energies don't measure the coupling of its spins.", "The crystal's relaxation began in space group Cm with 11 atoms in the primitive cell, and didn't keep that symmetry.", "The magnetic order is undecided, since the lowest states are too close to rank with confidence. One of them has a net moment of 1.0 μB per formula unit, and the values are for another. Spins are opposed in all of the Rh–Rh pairs at 5.28 Å and in none at 6.33 Å. The spins form alternating (1 0 −1) layers, 4.7 Å apart.", "This is the lowest state found from 18 collinear starts. The list's distances and energies, per Rh, are from rougher runs with fewer k-points, on one structure from earlier in the search, far from the final one. With the two compared states relaxed and with the full k-points, this state lies 0.6 meV per Rh below parallel spins. The list leaves out further states, from +2.4 up.", "Parallel spins gain 38 meV per Rh by a distortion that changes the crystal's symmetry, to which an opposed order led, and the comparison allows for that."]}}